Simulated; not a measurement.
{"formula": "La2MnZnC", "space_group": "P4/mmm", "property": "optical response and colour of a metal", "method": {"name": "r²SCAN", "program": "dft", "known_error": "In our tests on 21 metals, its reflectance near 633 nm missed the measured one by 4 percentage points in the median, but by 19 to 28 in copper, TiN and AuAl₂, and in an earlier test by 38 in VN."}, "notes": ["The spectrum is that of independent particles, without local fields or spin–orbit coupling. The free electrons' damping isn't calculated, but taken as 0.1 eV. The transitions between bands are smeared by 0.1 eV, and their lifetimes, which would smooth peaks and dips, are left out.", "A reflectance is a flat surface's at normal incidence, and the colour is that of its mirror reflection in daylight. They and ε are means over polarisations. The film is free-standing and has that mean ε, and the sunlight is AM1.5G. The sphere is far smaller than the wavelength, and a value for a range is a mean over photon energy.", "These are the figures of the magnetic order that is given, and can change much with that order. The plasma energy and colour can be far off if the moments are false. r²SCAN misplaces the f levels of La, so the transitions from or to them are unreliable.", "The lowest plasmon is taken as the first energy at which ε₁ rises through zero with an ε₂ under 2, or under 5 if that zero is sharp. The strongest peak of energy loss can lie far higher. Over 8 eV ε₁ often grazes zero, so the plasmon can be many eV wide, and another zero could have counted. Its energy hasn't been tested against measurement.", "The remaining notes are on the crystal's structure and ground state.", "r²SCAN can give a metal moments that are too large, or that the real one lacks, and can choose the wrong order."], "values": {"unscreened_plasma_energy_of_free_electrons_eV": 2.74, "least_unscreened_plasma_energy_over_polarisations_eV": 1.83, "polarisation_of_plasmon_and_onset": "across c", "lowest_plasmon_eV": 12.74, "interband_onset_eV": null, "reflectance_percent": {"450 nm": 48, "550 nm": 51, "633 nm": 55, "650 nm": 55}, "permittivity_at_633_nm": {"ε1": -3.9, "ε2": 16}, "interband_ε2": {"0.5 eV": 49, "0.75 eV": 42, "1 eV": 32, "1.25 eV": 24, "1.5 eV": 25, "2 eV": 15, "3 eV": 9.1, "5 eV": 6.7}, "plasmonic_quality_−ε1/ε2_at_633_nm": 0.25, "colour_CIELAB": {"L*": 77, "a*": 1, "b*": 3, "C*": 4}, "sunlight_absorbed_by_an_opaque_piece_percent": 44, "daylight_through_a_10_nm_film_percent": 32, "width_of_hyperbolic_range_eV": 0.0, "absorption_of_a_small_sphere_in_water_um2_per_um3": {"400 to 700 nm": 22, "700 to 1350 nm": 6.2}, "mean_interband_ε2_from_800_to_2500_nm": 33}, "structure": {"cell": {"a": 5.34, "c": 3.918}, "sites": [["La", "2e", 0, 0.5, 0.5], ["Mn", "1a", 0, 0, 0], ["Zn", "1c", 0.5, 0.5, 0], ["C", "1b", 0, 0, 0.5]], "relaxed_in": "r²SCAN", "starting_structure": "a calculated one from the Alexandria database"}, "ground_state": {"method": "r²SCAN", "program": "dft", "energy_above_hull_meV_per_atom": 23, "magnetic_order": "antiferromagnetic"}, "notes_on_the_results": {"notes": ["The free electrons' plasma energy is 2.74 eV (3.1 across c and 1.8 along c). The plasmon is given for light polarised across c, where the crystal conducts best. That polarisation's ε₁ first rises through zero at 3.94 eV, but with an ε₂ of 6.1 that is too damped to count as a plasmon. The lowest zero that is sharp, or has little loss, is the plasmon at 12.74 eV.", "For light polarised across c, the ε₂ of the transitions between bands is already over 1 at 0.3 eV, the lowest energy that is looked at, so no onset is given. A clear window, in which it stays under 1 just above the plasmon, is looked for only where the plasmon lies under 5 eV.", "At 633 nm, depending on the polarisation, it reflects 53% across c and 59% along c, a contrast of 6 points.", "The absorption of a small sphere of it in water has no strong, clear peak between 0.5 and 5 eV, but rises to 70 μm² per μm³ by 5 eV. The sphere's plasmon needs ε₁ near −3.5 and a small ε₂.", "From 0.55 eV to 1.45 eV, ε₁ is negative for one polarisation and positive for another, and that is the widest of several such stretches. But to count as hyperbolic it has to be larger in size than ε₂ in both, and no such range is 0.05 eV wide. Within that stretch it comes nearest at 1.15 eV, where ε is −9.2 + 23i across c and 12 + 29i along c."]}, "run_times": {"this_property": ["r²SCAN single point with independent-particle optics (10 atoms, 392 k-points, 196-point k-mesh for the optics, 176 bands, k·p interpolation between the k-points, spin-polarised): 1.8 min on 16 vCPUs (Intel Xeon)."]}}